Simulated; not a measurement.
{"property": "adsorption energy", "adsorbate": "Mo(C6H6)2", "adsorbate_name": "bis(benzene)molybdenum", "adsorbate_formula": "C12H12Mo", "surface": "Mo(110), with half a layer of O in threefold hollows (2×1)", "series": ["Adsorption of compounds of Mo on Mo(110), with half a layer of O in threefold hollows (2×1), changing the ligands", "Adsorption of Mo(C6H6)2 on metals with adsorbed O, changing the metal, with its usual cover of O", "Adsorption of Mo(C6H6)2 on the metals, nitrides and oxides that meet in selective deposition, changing the surface"], "definition": "The energy of the slab with one adsorbate, less those of the relaxed clean slab and the free adsorbate, so that a negative one means binding. It has no zero-point, thermal or spin–orbit term.", "method": "Plane-wave PAW DFT, with a dipole correction and Gaussian smearing of 0.2 eV, extrapolated to none. r²SCAN+rVV10 relaxed the slabs at a cutoff of 570 eV with a Γ-centred 3×3 mesh. rev-vdW-DF2 and vdW-DF2 each relaxed the lowest structure and its references again, with no search of its own (so a looser form may be lower in it) and with the slab scaled to its own lattice, at 510 eV (570 for vdW-DF2). The free adsorbate is in a box, at Γ with 0.01 eV of smearing, relaxed from a conformer that the learned potential OrbMol chose. The DFT code's cutoffs are the middle of a smooth edge, and its single points have its search for lower electronic states. Its runs with the adsorbate are spin-polarised, with a free moment.", "slab": "The slab was cut from the bulk crystal, with 4 atomic layers. The lowest 2 are held at the bulk's places. Its cell has 64 Mo and 8 O, and one adsorbate on one side, which is 0.89 per nm².", "search": "The learned potential PET-MAD with D3 and another learned potential proposed poses from 240 starts and 48 further moves. DFT took a few steps in 17 trials, and went on to relax 4. The search was for the whole molecule, and didn't look for its reactions, whose products may lie much lower. A further search with PET-MAD, from 80 more starts, let the molecule's ligands slip on its metal, and DFT's trials include its best whole poses. Starts were put in contact, so a barrier may lie between the gas and a structure here.", "known_errors": "This sort of face wasn't checked against measurements. On others r²SCAN+rVV10 mostly bound small adsorbates too strongly, with mean errors of 23% for atoms, radicals and CO on bare metals, 31% for other molecules there and 41% on bare conducting compounds. Against the RPA on its own structures, on Cu, Ru, Mo and TiN, r²SCAN+rVV10 bound molecules more strongly by 0.42 eV on average (44%, in 38 cases), and atoms and radicals by 0.45 eV (12%, in 17). rev-vdW-DF2 did so by 21% and 13%. In 70 random cases, two searches that were at least as thorough as this one differed by over 0.05 eV in five (by up to 1.2 eV, or about 50%), and in a sixth only one of them found a minimum with the molecule whole. So a lower structure is missed in a few per cent or more. In 25 cases, 1.3 to 2 times the area moved the energy by 0.02 eV on average (1%), and 0.19 at most. On ten metallic faces two more held layers moved CO's and O's energies by 0.06 eV on average (2%), and by 0.13 at most.", "notes": ["The pattern of O is borrowed from W(110)."], "adsorption_energy_eV": {"r²SCAN+rVV10": -1.31, "rev-vdW-DF2": -1.17, "vdW-DF2": -1.14}, "agreement": "The 3 functionals agree on the sign. They span 0.17 eV, or 13% of r²SCAN+rVV10's value.", "lower_product_from_another_start": {"about": "So in r²SCAN+rVV10 the whole adsorbate is at best metastable. The barrier to this wasn't calculated and may be high, and other products may lie lower.", "spin": "Unlike the main structure, this one was calculated without spin, and wasn't tested for a magnetic state.", "binding": "It is split into C6H6Mo (bonded to the surface's Mo and O) and C6H6 (with no bond to the surface). Within the adsorbate 6 Mo–C bonds opened.", "energy_from_the_same_zero_eV": {"r²SCAN+rVV10": -2.67, "rev-vdW-DF2": -2.42, "vdW-DF2": -2.68}}, "log10_of_the_desorption_rate_per_s": {"about": "Only an estimate, which takes the binding energy for the barrier. Its prefactor of 1e16 per second is assumed, and could be off by two or three powers of ten. Each 0.1 eV of error in the energy is about another, and r²SCAN+rVV10 mostly binds too strongly, so the true rate is probably higher, and may lie outside the range. A reaction may come first.", "150 °C": {"r²SCAN+rVV10": 0, "range_over_the_functionals": [0, 2]}, "300 °C": {"r²SCAN+rVV10": 4, "range_over_the_functionals": [4, 6]}}, "in_r²SCAN+rVV10": {"geometry": {"about": "A bond here is a distance within 0.4 Å of the sum of two covalent radii, or 0.3 Å with H.", "binding": "No atom of it is within bonding distance of the surface, and it has no ordinary hydrogen bond.", "pair_that_comes_nearest_to_a_bond_ang": {"adsorbate H to surface Mo": 2.7}, "height_of_its_lowest_C_over_the_outermost_O_ang": 2.28, "largest_move_in_the_slab_but_for_H_ang": {"O": 0.03}, "shortest_distance_to_its_periodic_images_ang": 6.04}, "parts_of_the_energy_eV": {"straining_the_slab": 0.03, "straining_the_adsorbate": 0.02, "between_its_periodic_images_without_the_slab": -0.01, "joining_the_two_in_those_shapes": -1.35}, "rVV10's_term_within_the_whole_eV": -0.63, "bader_charges_e": {"net_on_the_adsorbate's_atoms": 0.47}, "dipole_of_the_free_adsorbate_debye": 0.0, "work_function_clean_and_covered_eV": [5.17, 3.0], "d_band_centre_of_the_clean_site_from_the_fermi_level_eV": {"Mo": -0.37}, "moments_muB": {"free_adsorbate": 0.0, "clean_slab": 0.0, "slab_with_the_adsorbate": 0.54, "of_which_on_the_adsorbate_by_hirshfeld": 0.51}, "other_relaxed_structures": [{"binding": "No atom of it is within bonding distance of the surface, and it has no ordinary hydrogen bond.", "spin": "Unlike the main structure, this one was calculated without spin, and wasn't tested for a magnetic state.", "energy_from_the_same_zero_eV": -1.15}], "structure": {"about": "In Å, from the slab's nearest atom, with z along the outward normal.", "cell_ang": [[10.891, 0.0, 0.0], [-3.63, 10.268, 0.0], [0.0, 0.0, 29.0]], "adsorbate": ["Mo 3.08 -0.88 3.70", "C 3.75 1.19 4.36", "C 2.60 0.83 5.12", "C 1.40 0.46 4.46", "C 1.34 0.45 3.05", "C 2.48 0.82 2.30", "C 3.69 1.19 2.94", "H 4.67 1.46 4.86", "H 2.66 0.81 6.20", "H 0.54 0.15 5.05", "H 0.44 0.14 2.53", "H 2.44 0.77 1.21", "H 4.55 1.44 2.34", "C 3.60 -2.58 2.28", "C 4.78 -2.21 2.96", "C 4.80 -2.21 4.38", "C 3.63 -2.58 5.10", "C 2.45 -2.95 4.41", "C 2.43 -2.95 2.99", "H 3.58 -2.55 1.19", "H 5.65 -1.91 2.39", "H 5.69 -1.90 4.91", "H 3.64 -2.56 6.18", "H 1.56 -3.21 4.96", "H 1.53 -3.20 2.44"], "nearest_atoms_of_the_slab": ["O 0.00 0.00 0.00", "O 6.34 -2.57 0.00", "O 0.90 -2.57 0.00", "O 4.52 2.56 0.00", "Mo 3.10 1.75 -1.21", "Mo 2.32 -3.51 -1.15", "Mo 4.92 -3.39 -1.21", "O 5.43 -0.01 0.00", "Mo 4.01 -0.82 -1.21", "Mo 1.42 -0.94 -1.14", "O 1.80 -5.13 -0.01", "Mo 0.50 1.63 -1.14", "Mo 5.95 1.62 -1.13", "O -0.92 2.57 -0.01", "Mo 6.86 -0.94 -1.13"]}}, "as_the_other_functionals_relaxed_it": {"rev-vdW-DF2": {"lattice_longer_by_percent": 0.1, "distance_from_its_H_to_Mo_ang": 2.72}, "vdW-DF2": {"lattice_longer_by_percent": 2.7, "distance_from_its_H_to_Mo_ang": 2.92}}, "orbital_levels_from_the_vacuum_eV": {"about": "An empty level within 1.2 eV of the vacuum is left out.", "r²SCAN+rVV10": {"free_adsorbate": {"highest_filled": -3.15, "lowest_empty": -1.27}}}, "runs_below": "They are those on the slab with its adsorbate, and any that ran out of memory. The references' had like inputs, and are left out with their warnings. The first steps were stopped after six on purpose, which the DFT code can call a failure.", "run_times": ["relaxations with a learned potential, and not DFT (97 atoms): 42 s on one shared H100.", "search for poses with the learned potential PET-MAD-S 1.6.0 and D3, 2 runs (97 atoms): 1,059 to 1,093 s each on 16 vCPUs (AMD EPYC, Intel Xeon).", "r²SCAN+rVV10 first steps from several poses in the DFT code, 5 runs (97 atoms): 1,261 to 2,547 s each on 8 vCPUs (AMD EPYC, Intel Xeon).", "r²SCAN+rVV10 relaxation, 4 runs (97 atoms): 213 to 4,715 s each on 8 vCPUs (AMD EPYC).", "r²SCAN+rVV10 single point, 3 runs (97 atoms): 278 to 3,931 s each on 16 vCPUs (AMD EPYC, Intel Xeon).", "r²SCAN+rVV10 relaxation (97 atoms): 1,519 s on 16 vCPUs (AMD EPYC).", "run in the DFT code that needed more memory: 608 s on 16 vCPUs (AMD EPYC).", "r²SCAN+rVV10 single point (97 atoms): 465 s on 32 vCPUs (AMD EPYC).", "run in the DFT code that needed more memory, 2 runs: 146 to 353 s each on 8 vCPUs (AMD EPYC).", "rev-vdW-DF2 relaxation (97 atoms): 1,493 s on 16 vCPUs (AMD EPYC).", "rev-vdW-DF2 single point, 2 runs (97 atoms): 92 to 440 s each on 16 vCPUs (AMD EPYC).", "vdW-DF2 relaxation, 2 runs (97 atoms): 1,161 to 1,430 s each on 16 vCPUs (AMD EPYC, Intel Xeon).", "vdW-DF2 single point (97 atoms): 253 s on 32 vCPUs (AMD EPYC).", "rev-vdW-DF2 relaxation (97 atoms): 634 s on 8 vCPUs (AMD EPYC).", "vdW-DF2 single point (97 atoms): 108 s on 16 vCPUs (AMD EPYC)."]}